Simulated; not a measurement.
{"material": "K₀.₅Na₀.₅Nb₀.₅Sb₀.₅O₃/PbHf₀.₅Ti₀.₅O₃ on K₀.₅Na₀.₅Nb₀.₅Sb₀.₅O₃(001)", "family": "junctions of perovskite oxides", "design": {"substrate": "K0.5Na0.5Nb0.5Sb0.5O3", "face": "001", "first": "K0.5Na0.5Nb0.5Sb0.5O3", "second": "PbHf0.5Ti0.5O3"}, "junction": "K₀.₅Na₀.₅Nb₀.₅Sb₀.₅O₃/PbHf₀.₅Ti₀.₅O₃ on K₀.₅Na₀.₅Nb₀.₅Sb₀.₅O₃(001)", "structure": "perovskite", "substrate": "K₀.₅Na₀.₅Nb₀.₅Sb₀.₅O₃", "face": "(001)", "method": {"program": "dft", "version": "0.2.0 for most permittivities and relaxations of superlattices", "settings": "PAW at 520 eV. Each layer is relaxed in r²SCAN as a strained bulk crystal. Its band edges are those of a dielectric-dependent hybrid, which is PBE0 with its share of exact exchange set once to the inverse of the layer's electronic permittivity in r²SCAN. r²SCAN adds the shifts from a finer k-mesh and from spin–orbit coupling. The potentials at the atoms of an r²SCAN superlattice line up the two layers, whose middles are held while the interfaces relax, and the barriers are the mean of its two interfaces'."}, "check_against_measurements": {"summary": "The barrier for holes was compared with five measured junctions (Schafranek et al., 2011; Treske et al., 2015; Baniecki et al., 2017; Kim et al., 2019; Hoffmann et al., 2026), which are too few for a verdict. Two of the five are photoemission values that their authors think 0.3 and 0.4 eV too small, and two more junctions were left out since laboratories disagree. Its mean error was 0.58 eV in a value, more than the measured values' mean size of 0.34 eV, and 0.43 eV in a change between two junctions, which beats predicting no change (0.73 eV) only through one of the five. Two barriers calculated as 1.1 eV were measured as 0.16 and 0.30 eV, and one calculated as −0.54 eV as 0.15 eV. HSE06, which hadn't been chosen beforehand, did better on the same five, with 0.37 eV in a value and 0.16 eV in a change. The barrier for electrons did worse than predicting no change, with a mean error of 1.2 eV on six junctions, whose values were derived from valence offsets and gaps, or from tunnelling fits that their authors call underestimates (Kim et al., 2017 and 2019; Cho et al., 2021). Alloys and the gaps are unchecked.", "properties": {"barrier for holes": {"bar": "missed, with too few cases, an error in a change of 0.43 eV, against a bar of 0.35 and 0.73 for predicting no change, and an error in a value of 0.58 eV, against a bar of 0.17", "least_change_taken_as_resolved": "0.75 eV"}}, "failed": {"barrier for electrons": "an error in a change of 0.83 eV, against a bar of 0.13 and 0.27 for predicting no change"}}, "warnings": "An alloy is one small ordered cell, the interfaces are undoped, and the atoms don't vibrate. Whether a layer could be grown, or would relax its strain, separate or take another structure, is untested. Each bulk layer keeps a centre of inversion, so a ferroelectric is calculated unpolarised. The superlattice's free planes can polarise. In five junctions with a titanate, barring their moves in the plane changed the r²SCAN line-up by up to 0.05 eV. Relaxed in the DFT code's r²SCAN, eleven alloys' lattice constants lay from 0.1% below to 0.8% above the interpolated ones, so an alloy's strains can be out by that much. Two B cations in equal amounts are in rock-salt order, whose gap may be far from a random alloy's. The layers share an AO plane at one interface and a BO₂ plane at the other, and the barriers are the mean of the two. Those planes leave no charge even where the cations' valences differ, so any electron gas is left out.", "definitions": "The barrier for electrons is the second layer's conduction edge less the first's, and that for holes is the first's valence edge less the second's. Of the four methods, the last is the result, and the only one that the check against measurements speaks of. The substrate only sets the lattice in the plane. Strain is positive under tension, against a lattice that in an alloy is interpolated linearly between calculated ones.", "barriers_from_the_first_layer_into_the_second_eV": {"r²SCAN": {"electrons": -0.135, "holes": -0.736}, "HSE06": {"electrons": 0.005, "holes": -1.112}, "dielectric-dependent hybrid": {"electrons": -0.228, "holes": -1.464}, "that hybrid with spin–orbit coupling": {"electrons": -0.331, "holes": -1.456}}, "calculated_alignment": "straddling (type I)", "layers": [{"material": "K₀.₅Na₀.₅Nb₀.₅Sb₀.₅O₃", "is_an_ordered_model_of_an_alloy": true, "strains_along_the_cell_vectors_in_the_plane_percent": [0.0, 0.0], "principal_strains_in_the_plane_percent": [0.0, 0.0], "strain_along_the_growth_percent": 0.91, "mean_bonds_A": {"Nb–O": 1.973, "Sb–O": 1.968}, "mean_B_O_B_angles_degrees": {"in the plane": 172.4, "across the plane": 172.5}, "electronic_permittivity_r2scan": 4.32, "share_of_exact_exchange": 0.232, "orbitals_of_the_edges_r2scan": {"valence": {"O 2p": 0.999}, "conduction": {"O 2s": 0.199, "O 2p": 0.121, "Nb 4d": 0.365, "Sb 5s": 0.309}}, "gap_eV": {"r²SCAN": 3.307, "HSE06": 4.341, "dielectric-dependent hybrid": 4.922, "that hybrid with spin–orbit coupling": 4.924}, "structure_before_relaxing_A": {"symbols": ["O", "O", "O", "O", "O", "O", "O", "O", "O", "O", "O", "O", "Nb", "Sb", "Sb", "Nb", "K", "Na", "K", "Na"], "cell": [[5.544, 0.0, 0.0], [0.0, 5.544, 0.0], [0.0, 0.0, 7.84]], "positions": [[1.2474, 1.5246, -0.19601], [4.0194, 1.2474, 0.19601], [1.5246, 4.2966, -0.19601], [4.2966, 4.0194, 0.19601], [0.277186, 0.0, 1.96], [2.494814, 2.772, 1.96], [1.2474, 1.5246, 4.11601], [4.0194, 1.2474, 3.72399], [1.5246, 4.2966, 4.11601], [4.2966, 4.0194, 3.72399], [-0.277186, 0.0, 5.88], [3.049186, 2.772, 5.88], [0.0, 0.0, 0.0], [2.772, 2.772, 0.0], [0.0, 0.0, 3.92], [2.772, 2.772, 3.92], [2.772, 0.0, 1.96], [0.0, 2.772, 1.96], [2.772, 0.0, 5.88], [0.0, 2.772, 5.88]]}, "structure_after_relaxing_A": {"symbols": ["O", "O", "O", "O", "O", "O", "O", "O", "O", "O", "O", "O", "Nb", "Sb", "Sb", "Nb", "K", "Na", "K", "Na"], "cell": [[5.544, 0.0, 0.0], [0.0, 5.544, 0.0], [3.3e-05, -0.00042, 7.91101]], "positions": [[1.29909, 1.477998, 7.783863], [4.099174, 1.328088, 0.002712], [1.444859, 4.215492, 7.908298], [4.244943, 4.065582, 0.127146], [0.071988, 0.105969, 1.980053], [2.659502, 2.704685, 1.975384], [1.294123, 1.47228, 4.082651], [4.100531, 1.327441, 3.950243], [1.443502, 4.216139, 3.960766], [4.24991, 4.0713, 3.828359], [5.472045, -0.106389, 5.930957], [2.884531, 2.838894, 5.935626], [0.0, 0.0, 0.0], [2.772, 2.772, 0.0], [1.6e-05, -0.00021, 3.955505], [2.772016, 2.77179, 3.955505], [2.783116, -0.011864, 1.97782], [0.020468, 2.751052, 1.977561], [2.760917, 0.011443, 5.93319], [-0.020435, 2.792527, 5.933449]]}}, {"material": "PbHf₀.₅Ti₀.₅O₃", "is_an_ordered_model_of_an_alloy": true, "strains_along_the_cell_vectors_in_the_plane_percent": [-2.55, -2.55], "principal_strains_in_the_plane_percent": [-2.55, -2.55], "strain_along_the_growth_percent": 2.62, "mean_bonds_A": {"Hf–O": 2.07, "Ti–O": 1.962}, "mean_B_O_B_angles_degrees": {"in the plane": 159.6, "across the plane": 176.2}, "electronic_permittivity_r2scan": 6.65, "share_of_exact_exchange": 0.15, "orbitals_of_the_edges_r2scan": {"valence": {"O 2p": 0.741, "Pb 6s": 0.252}, "conduction": {"O 2p": 0.019, "Hf 5d": 0.174, "Ti 3d": 0.782, "Pb 6p": 0.024}}, "gap_eV": {"r²SCAN": 2.436, "HSE06": 3.233, "dielectric-dependent hybrid": 3.23, "that hybrid with spin–orbit coupling": 3.137}, "structure_before_relaxing_A": {"symbols": ["O", "O", "O", "O", "O", "O", "O", "O", "O", "O", "O", "O", "Hf", "Ti", "Ti", "Hf", "Pb", "Pb", "Pb", "Pb"], "cell": [[5.544, 0.0, 0.0], [0.0, 5.544, 0.0], [0.0, 0.0, 8.17161]], "positions": [[1.2474, 1.5246, -0.204277], [4.0194, 1.2474, 0.204277], [1.5246, 4.2966, -0.204277], [4.2966, 4.0194, 0.204277], [0.277219, 0.0, 2.042903], [2.494781, 2.772, 2.042903], [1.5246, 1.2474, 4.290082], [4.2966, 1.5246, 3.881529], [1.2474, 4.0194, 4.290082], [4.0194, 4.2966, 3.881529], [-0.277219, 0.0, 6.128708], [3.049219, 2.772, 6.128708], [0.0, 0.0, 0.0], [2.772, 2.772, 0.0], [0.0, 0.0, 4.085805], [2.772, 2.772, 4.085805], [2.772, 0.0, 2.042903], [0.0, 2.772, 2.042903], [2.772, 0.0, 6.128708], [0.0, 2.772, 6.128708]]}, "structure_after_relaxing_A": {"symbols": ["O", "O", "O", "O", "O", "O", "O", "O", "O", "O", "O", "O", "Hf", "Ti", "Ti", "Hf", "Pb", "Pb", "Pb", "Pb"], "cell": [[5.544, 0.0, 0.0], [0.0, 5.544, 0.0], [0.012486, -0.024989, 8.257058]], "positions": [[1.193894, 1.65058, 8.224259], [3.867827, 1.181001, 0.038222], [1.688659, 4.33801, 8.218836], [4.362592, 3.868431, 0.032799], [0.070305, -0.018194, 2.107499], [2.707938, 2.777699, 2.02103], [1.596834, 1.083936, 4.161328], [4.454416, 1.578505, 4.090307], [1.10207, 3.940506, 4.166751], [3.959651, 4.435075, 4.09573], [5.486181, -0.006796, 6.149559], [2.848548, 2.741312, 6.236028], [-0.0, 0.0, -0.0], [2.772, 2.772, -0.0], [0.006243, -0.012495, 4.128529], [2.778243, 2.759505, 4.128529], [2.754812, -0.01284, 2.063965], [0.023431, 2.772345, 2.064564], [2.801674, -0.01215, 6.193093], [-0.010946, 2.746666, 6.192494]]}}], "superlattice": {"thicknesses_A": {"K₀.₅Na₀.₅Nb₀.₅Sb₀.₅O₃": 21.8, "PbHf₀.₅Ti₀.₅O₃": 26.8}, "atoms_held": [1, 3, 6, 8, 11, 14, 17, 20, 23, 26, 29, 31, 34, 36, 39, 42, 45, 48, 51, 53, 56, 59, 63, 66, 70, 73, 76, 79, 82, 85, 89, 92, 95, 98, 102, 105, 108, 111, 115, 118], "structure_before_relaxing_A": {"symbols": ["O", "O", "O", "O", "O", "O", "O", "O", "O", "O", "O", "O", "O", "O", "O", "O", "O", "O", "O", "O", "O", "O", "O", "O", "O", "O", "O", "O", "O", "O", "O", "O", "O", "Nb", "Nb", "Nb", "Sb", "Sb", "Sb", "Sb", "Sb", "Nb", "Nb", "Nb", "K", "K", "K", "Na", "Na", "Na", "K", "K", "Na", "Na", "Na", "O", "O", "O", "O", "O", "O", "O", "O", "O", "O", "O", "O", "O", "O", "O", "O", "O", "O", "O", "O", "O", "O", "O", "O", "O", "O", "O", "O", "O", "O", "O", "O", "O", "O", "O", "O", "O", "O", "O", "Hf", "Hf", "Hf", "Ti", "Ti", "Ti", "Ti", "Ti", "Ti", "Ti", "Hf", "Hf", "Hf", "Pb", "Pb", "Pb", "Pb", "Pb", "Pb", "Pb", "Pb", "Pb", "Pb", "Pb", "Pb", "Pb"], "cell": [[5.544, 0.0, 0.0], [0.0, 5.544, 0.0], [0.04067, -0.082369, 48.590716]], "positions": [[1.339727, 1.396049, 48.463569], [1.29909, 1.477998, 7.783863], [1.299123, 1.477578, 15.694873], [4.099207, 1.327668, 7.913722], [4.09924, 1.327248, 15.824732], [1.485496, 4.133543, 48.588004], [1.444859, 4.215492, 7.908298], [1.444892, 4.215072, 15.819308], [4.244976, 4.065162, 8.038156], [4.245009, 4.064742, 15.949166], [0.071988, 0.105969, 1.980053], [0.072021, 0.105549, 9.891063], [0.072054, 0.105129, 17.802073], [2.659502, 2.704685, 1.975384], [2.659535, 2.704265, 9.886394], [2.659568, 2.703845, 17.797404], [1.294123, 1.47228, 4.082651], [1.294156, 1.47186, 11.993661], [1.294189, 1.47144, 19.904671], [4.100531, 1.327441, 3.950243], [4.100564, 1.327021, 11.861253], [4.100597, 1.326601, 19.772263], [1.443502, 4.216139, 3.960766], [1.443535, 4.215719, 11.871776], [1.443568, 4.215299, 19.782786], [4.24991, 4.0713, 3.828359], [4.249943, 4.07088, 11.739369], [4.249976, 4.07046, 19.650379], [5.472045, 5.437611, 5.930957], [5.472078, 5.437191, 13.841967], [2.884531, 2.838894, 5.935626], [2.884564, 2.838474, 13.846636], [2.884597, 2.838054, 21.757646], [0.0, 0.0, 0.0], [5.544033, -0.00042, 7.91101], [5.544066, -0.00084, 15.82202], [2.772033, 2.77158, 7.91101], [2.772066, 2.77116, 15.82202], [5.544016, -0.00021, 3.955505], [5.544049, -0.00063, 11.866515], [5.544082, -0.00105, 19.777525], [2.772016, 2.77179, 3.955505], [2.772049, 2.77137, 11.866515], [2.772082, 2.77095, 19.777525], [2.783116, 5.532136, 1.97782], [2.783149, -0.012284, 9.88883], [2.783182, -0.012704, 17.79984], [0.020468, 2.751052, 1.977561], [0.020501, 2.750632, 9.888571], [0.020534, 2.750212, 17.799581], [2.760917, 0.011443, 5.93319], [2.76095, 0.011023, 13.8442], [5.523565, 2.792527, 5.933449], [5.523598, 2.792107, 13.844459], [5.523631, 2.791687, 21.755469], [1.18462, 1.668167, 23.786743], [1.197106, 1.643178, 32.043801], [1.209592, 1.618189, 40.300859], [3.871039, 1.173599, 23.857764], [3.883525, 1.14861, 32.114822], [3.896011, 1.123621, 40.37188], [3.867827, 1.181001, 0.038222], [1.679385, 4.355597, 23.78132], [1.691871, 4.330608, 32.038378], [1.704357, 4.305619, 40.295436], [4.365804, 3.861029, 23.852341], [4.37829, 3.83604, 32.109399], [4.390776, 3.811051, 40.366457], [4.362592, 3.868431, 0.032799], [0.073517, -0.025596, 25.927041], [0.086003, -0.050585, 34.184099], [0.098489, 5.468426, 42.441157], [2.71115, 2.770297, 25.840572], [2.723636, 2.745308, 34.09763], [2.736122, 2.720319, 42.354688], [1.600046, 1.076534, 27.98087], [1.612532, 1.051545, 36.237928], [1.625018, 1.026556, 44.494986], [4.457628, 1.571103, 27.909849], [4.470114, 1.546114, 36.166907], [4.4826, 1.521125, 44.423965], [1.105282, 3.933104, 27.986293], [1.117768, 3.908115, 36.243351], [1.130254, 3.883126, 44.500409], [3.962863, 4.427673, 27.915272], [3.975349, 4.402684, 36.17233], [3.987835, 4.377695, 44.429388], [5.476907, 0.010791, 21.712043], [5.489393, -0.014198, 29.969101], [5.501879, -0.039187, 38.226159], [5.514365, -0.064176, 46.483217], [2.85176, 2.73391, 30.05557], [2.864246, 2.708921, 38.312628], [2.876732, 2.683932, 46.569686], [5.547212, -0.007402, 23.819542], [5.559698, -0.032391, 32.0766], [5.572184, -0.05738, 40.333658], [2.775212, 2.764598, 23.819542], [2.787698, 2.739609, 32.0766], [2.800184, 2.71462, 40.333658], [2.772, 2.772, 0.0], [5.553455, -0.019897, 27.948071], [5.565941, -0.044886, 36.205129], [5.578427, -0.069875, 44.462187], [2.781455, 2.752103, 27.948071], [2.793941, 2.727114, 36.205129], [2.806427, 2.702125, 44.462187], [2.758024, -0.020242, 25.883507], [2.77051, -0.045231, 34.140565], [2.782996, -0.07022, 42.397623], [0.026643, 2.764943, 25.884106], [0.039129, 2.739954, 34.141164], [0.051615, 2.714965, 42.398222], [2.7924, 0.005437, 21.755577], [2.804886, -0.019552, 30.012635], [2.817372, -0.044541, 38.269693], [2.829858, -0.06953, 46.526751], [5.536266, 2.739264, 30.012036], [5.548752, 2.714275, 38.269094], [5.561238, 2.689286, 46.526152]]}, "structure_after_relaxing_A": {"symbols": ["O", "O", "O", "O", "O", "O", "O", "O", "O", "O", "O", "O", "O", "O", "O", "O", "O", "O", "O", "O", "O", "O", "O", "O", "O", "O", "O", "O", "O", "O", "O", "O", "O", "Nb", "Nb", "Nb", "Sb", "Sb", "Sb", "Sb", "Sb", "Nb", "Nb", "Nb", "K", "K", "K", "Na", "Na", "Na", "K", "K", "Na", "Na", "Na", "O", "O", "O", "O", "O", "O", "O", "O", "O", "O", "O", "O", "O", "O", "O", "O", "O", "O", "O", "O", "O", "O", "O", "O", "O", "O", "O", "O", "O", "O", "O", "O", "O", "O", "O", "O", "O", "O", "O", "Hf", "Hf", "Hf", "Ti", "Ti", "Ti", "Ti", "Ti", "Ti", "Ti", "Hf", "Hf", "Hf", "Pb", "Pb", "Pb", "Pb", "Pb", "Pb", "Pb", "Pb", "Pb", "Pb", "Pb", "Pb", "Pb"], "cell": [[5.544, 0.0, 0.0], [0.0, 5.544, 0.0], [0.04067, -0.082369, 48.590716]], "positions": [[1.411307, 1.307653, 48.483399], [1.29909, 1.477998, 7.783863], [1.293431, 1.477339, 15.678333], [4.099207, 1.327668, 7.913722], [4.096902, 1.325698, 15.821738], [1.471961, 4.061404, 48.503177], [1.444859, 4.215492, 7.908298], [1.439004, 4.215805, 15.820987], [4.244976, 4.065162, 8.038156], [4.243883, 4.065028, 15.958818], [0.049324, 0.03402, 1.965821], [0.072021, 0.105549, 9.891063], [0.079879, 0.136301, 17.808319], [2.705685, 2.738226, 1.954155], [2.659535, 2.704265, 9.886394], [2.628485, 2.684408, 17.799549], [1.293857, 1.469444, 4.030046], [1.294156, 1.47186, 11.993661], [1.235838, 1.514252, 19.96538], [4.100323, 1.322345, 3.92611], [4.100564, 1.327021, 11.861253], [4.020208, 1.239878, 19.803615], [1.442192, 4.214387, 3.943024], [1.443535, 4.215719, 11.871776], [1.511933, 4.280516, 19.801738], [4.250481, 4.071524, 3.844114], [4.249943, 4.07088, 11.739369], [4.31206, 3.996123, 19.592721], [5.480154, 5.450715, 5.925579], [5.472078, 5.437191, 13.841967], [2.871093, 2.828334, 5.933095], [2.884564, 2.838474, 13.846636], [2.905271, 2.860435, 21.760441], [-0.010493, 0.073439, 0.006399], [5.544033, -0.00042, 7.91101], [5.543155, 0.001761, 15.817086], [2.772033, 2.77158, 7.91101], [2.76825, 2.769611, 15.830194], [5.543818, -0.000686, 3.953766], [5.544049, -0.00063, 11.866515], [5.540069, -0.009131, 19.774215], [2.77686, 2.774885, 3.932561], [2.772049, 2.77137, 11.866515], [2.779039, 2.774678, 19.80992], [2.774847, 5.553029, 1.934941], [2.783149, -0.012284, 9.88883], [2.786476, -0.020004, 17.788127], [0.019716, 2.840256, 1.963093], [0.020501, 2.750632, 9.888571], [0.033588, 2.741869, 17.768842], [2.760975, 0.011319, 5.924278], [2.76095, 0.011023, 13.8442], [5.529594, 2.789015, 5.935372], [5.523598, 2.792107, 13.844459], [5.518073, 2.811276, 21.846019], [1.199617, 1.647806, 23.645639], [1.197106, 1.643178, 32.043801], [1.209545, 1.614928, 40.298673], [3.86288, 1.16605, 23.827015], [3.883525, 1.14861, 32.114822], [3.894789, 1.118321, 40.368978], [4.105219, 1.310644, -0.050905], [1.669769, 4.34502, 23.830212], [1.691871, 4.330608, 32.038378], [1.700569, 4.299945, 40.311335], [4.333954, 3.875246, 23.921267], [4.37829, 3.83604, 32.109399], [4.390516, 3.810518, 40.379124], [4.235862, 4.041203, 0.006393], [0.096895, 0.046447, 25.914391], [0.086003, -0.050585, 34.184099], [0.106167, 5.476156, 42.453934], [2.674154, 2.672367, 25.828677], [2.723636, 2.745308, 34.09763], [2.734623, 2.676619, 42.362384], [1.608348, 1.069787, 28.015766], [1.612532, 1.051545, 36.237928], [1.645839, 1.001458, 44.517633], [4.460502, 1.565992, 27.916504], [4.470114, 1.546114, 36.166907], [4.48451, 1.500113, 44.448364], [1.11219, 3.93266, 27.9496], [1.117768, 3.908115, 36.243351], [1.124878, 3.865565, 44.496851], [3.978769, 4.414941, 27.881215], [3.975349, 4.402684, 36.17233], [4.007972, 4.365214, 44.435714], [5.410826, -0.172449, 21.735986], [5.490258, -0.044151, 29.965597], [5.501879, -0.039187, 38.226159], [5.553617, -0.152287, 46.535557], [2.852206, 2.748518, 30.049075], [2.864246, 2.708921, 38.312628], [2.867382, 2.634451, 46.561774], [5.5455, -0.00131, 23.817397], [5.559698, -0.032391, 32.0766], [5.572351, -0.054616, 40.331967], [2.778016, 2.775909, 23.814966], [2.787698, 2.739609, 32.0766], [2.800101, 2.715519, 40.34659], [2.77019, 2.855401, 0.049918], [5.561479, -0.012614, 27.943157], [5.565941, -0.044886, 36.205129], [5.575688, -0.049177, 44.453227], [2.785204, 2.752283, 27.940816], [2.793941, 2.727114, 36.205129], [2.809025, 2.723435, 44.490141], [2.765791, 0.008809, 25.887055], [2.77051, -0.045231, 34.140565], [2.785772, -0.032748, 42.408215], [0.041987, 2.757175, 25.847568], [0.039129, 2.739954, 34.141164], [0.057284, 2.737123, 42.412085], [2.764723, 0.025446, 21.91797], [2.810333, -0.022303, 30.011875], [2.817372, -0.044541, 38.269693], [2.785807, 0.053645, 46.546867], [5.542678, 2.756198, 30.001069], [5.548752, 2.714275, 38.269094], [5.57249, 2.832773, 46.571581]]}}, "run_times": ["r²SCAN relaxation of a strained layer in the DFT code, 4 runs (20 atoms): 51 to 91 s each on 16 vCPUs (Intel Xeon).", "r²SCAN bands and permittivity of a strained layer in the DFT code, 2 runs (20 atoms): 105 to 157 s each on 16 vCPUs (AMD EPYC).", "r²SCAN, HSE06, dielectric-dependent hybrid and spin–orbit levels of a strained layer in the DFT code, 2 runs (20 atoms): 171 to 178 s each on 16 vCPUs (AMD EPYC, Intel Xeon).", "r²SCAN relaxation of the superlattice (120 atoms): 334 s on 16 vCPUs (AMD EPYC)."]}